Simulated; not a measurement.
{"formula": "PdPtCuSb", "space_group": "F-43m", "property": "plasma frequency and Fermi velocity", "method": {"name": "r²SCAN", "program": "The DFT code and BoltzTraP2 26.3.1", "known_error": "In our tests on 28 metals, its plasma frequencies missed the measured ones by 13% in the median and were mostly too high, most of all in the magnets Fe and FeSn, at 1.7 and 2.6 times the measured."}, "notes": ["BoltzTraP2 interpolated the bands from 120 irreducible k-points. The sums over the Fermi surface are at 300 K, without spin–orbit coupling. The plasma frequency is Drude's, unscreened. All electrons are taken to have one mean free path λ, which isn't calculated. Correlations that make electrons heavier are left out."], "values": {"plasma_frequency_eV": 6.32, "rms_fermi_velocity_1e5_m_per_s": 7.9, "resistivity_times_mean_free_path_1e-16_ohm_m2": 10.1}, "structure": {"cell": {"a": 6.334}, "sites": [["Pd", "4a", 0, 0, 0], ["Pt", "4b", 0.5, 0.5, 0.5], ["Cu", "4c", 0.25, 0.25, 0.25], ["Sb", "4d", 0.75, 0.75, 0.75]], "relaxed_in": "r²SCAN", "starting_structure": "a calculated one from the Alexandria database"}, "ground_state": {"method": "r²SCAN", "program": "dft", "energy_above_hull_meV_per_atom": 117, "magnetic_order": "none"}, "notes_on_the_results": {"notes": ["On their own k-mesh, these sums have 0.39 states per eV and atom at the Fermi level."]}, "run_times": {"this_property": ["r²SCAN single point with band energies, 3 runs (4 atoms, 9×9×9 k-mesh): from 8 s (bands at 56 k-points) to 22 s (bands at 120 k-points) on 4 vCPUs, summing to 50 s.", "BoltzTraP2, band interpolation and Boltzmann transport, 2 runs (4 atoms, 3 bands): 10 s (120 irreducible k-points) and 12 s (56 irreducible k-points) on 4 vCPUs (AMD EPYC).", "Together these used 4.8 vCPU-minutes."]}}